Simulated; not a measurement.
{"material": "amorphous AlSmO₃ on 4H-SiC", "family": "amorphous insulators on GaN and silicon carbide", "design": {"channel": "4H-SiC", "host": "Al", "guest": "Sm", "share": 0.5, "nitrogen": 0}, "what": "one periodic stack of amorphous AlSmO₃ and 4H-SiC(0001), with two interfaces", "formula": "Al20Sm20C120H24O72Si120", "method": "Quenched from the melt with the learned potential PET-MAD, and partly relaxed in r²SCAN (our DFT code) with the channel's inner planes held. The barriers use this stack's line-up, HSE06 edges for the channel, and dielectric-dependent PBE0 edges for the vibrating glass. The channel is two mirrored halves, whose backs are capped with hydrogen and face each other across a gap.", "check_against_measurements": {"summary": "Barriers for holes were compared with 18 photoemission values from three groups, mostly of simple oxides on GaN. A change of insulator within one group's values was 0.63 eV off, against 1.03 eV for predicting no change, but among the metal oxides alone it was hardly better than predicting no change. Barriers for electrons failed the same check (1.6 eV off, no better than no change), and oxynitrides, the interface's own dipole and the other properties are unchecked.", "properties": {"barrier for holes": {"bar": "missed, with an error in a change of 0.63 eV, where 0.5 was allowed and predicting no change gives 1.03", "least_change_taken_as_resolved": "0.65 eV"}}, "failed": {"barrier for electrons": "an error in a change of 1.63 eV, against a bar of 0.50 and 1.60 for predicting no change"}}, "known_limit": "Against 12 measured cases on GaN and SiC, ten of this method's conduction edges were within about 0.8 eV, as often high as low. MgO's was about 3 eV too low, and that of an oxide of Al and Ti 1.5 eV too high. So a change in the barrier for electrons between insulators was no better than predicting none. Where our DFT code holds a lanthanide's 4f shell in the core, it uses pslibrary's PAW files with an added f projector. That projector was set by agreement with VASP, so a repeat in VASP isn't wholly independent.", "caveats": ["The learned potential treated Sm as Y. DFT has Sm with its 4f shell in the core, so the edges leave out any 4f levels.", "By our own rule, a cell is partly crystallised if its cations' strongest Bragg peak is over half a perfect crystal's. Glassy ones have 0.15 to 0.4 of it, and some lie between.", "The hybrid's gaps of these glasses can miss those of real films by about 2 eV either way. Silica's is 9.9 eV against a measured 8.9 (Afanas'ev and Stesmans, 2000), and MgO's barriers on GaN are 2.3 eV for holes and 0.1 for electrons, against a measured 1.2 and 2.8 (Supardan and colleagues, 2019)."], "against_photoemission": "This very pair wasn't compared. In the check's Al₂O₃ on 4H-SiC, the insulator's conduction edge over the channel's valence edge is 0.82 eV below one group's measured value, and the barrier for holes is 0.71 eV above one group's measured value. In the check's Al₂Hf₂O₇ on 4H-SiC, the insulator's conduction edge over the channel's valence edge is 0.24 eV below one group's measured value, and the barrier for holes is 1.01 eV above one group's measured value. This design may miss by another amount.", "quench_ps": 13.8, "partly_crystallised": false, "strongest_bragg_peak_of_the_cations": 0.201, "barriers_ev": {"electrons": 0.696, "holes": 2.394}, "r2scan_gap_at_one_k_point_ev": 2.406, "largest_force_left_ev_angstrom": 0.591, "structure_from_learned_potential": {"lattice_angstrom": [[9.228, 5.328, 0.0], [-9.228, 5.328, 0.0], [0.0, 0.0, 44.775]], "sites_fractional": [["Si", 0.0025, 0.5049, 0.6134], ["Si", 0.1731, 0.8383, 0.6113], ["Si", 0.0062, 0.0031, 0.6119], ["Si", 0.1685, 0.3376, 0.6119], ["Si", 0.3373, 0.6741, 0.6137], ["Si", 0.3353, 0.1705, 0.6111], ["Si", 0.4997, 0.5008, 0.6118], ["Si", 0.6715, 0.8358, 0.6133], ["Si", 0.507, 0.0059, 0.6116], ["Si", 0.6679, 0.3376, 0.6131], ["Si", 0.8387, 0.6734, 0.6114], ["Si", 0.8412, 0.1762, 0.6133], ["C", 0.1696, 0.6698, 0.5989], ["C", 0.3389, 0.0051, 0.5977], ["C", 0.1687, 0.1707, 0.5975], ["C", 0.3349, 0.5057, 0.5986], ["C", 0.505, 0.8369, 0.5986], ["C", 0.5015, 0.3357, 0.5978], ["C", 0.6684, 0.6687, 0.5984], ["C", 0.8377, 0.005, 0.5997], ["C", 0.6727, 0.1723, 0.5988], ["C", 0.8363, 0.5041, 0.5987], ["C", 0.0059, 0.8376, 0.5973], ["C", 0.0038, 0.3395, 0.5983], ["Si", 0.1669, 0.6667, 0.5562], ["Si", 0.3343, 0.001, 0.5556], ["Si", 0.1667, 0.1672, 0.5556], ["Si", 0.3334, 0.5014, 0.5561], ["Si", 0.5009, 0.8335, 0.5562], ["Si", 0.5003, 0.3337, 0.5558], ["Si", 0.6665, 0.6668, 0.556], ["Si", 0.8338, 0.0009, 0.5565], ["Si", 0.6679, 0.1677, 0.5562], ["Si", 0.8339, 0.5005, 0.5563], ["Si", 0.0011, 0.8339, 0.5555], ["Si", 0.0004, 0.3344, 0.556], ["C", 0.1667, 0.5, 0.5419], ["C", 0.3333, 0.8333, 0.5419], ["C", 0.1667, 1.0, 0.5419], ["C", 0.3333, 0.3333, 0.5419], ["C", 0.5, 0.6667, 0.5419], ["C", 0.5, 0.1667, 0.5419], ["C", 0.6667, 0.5, 0.5419], ["C", 0.8333, 0.8333, 0.5419], ["C", 0.6667, 1.0, 0.5419], ["C", 0.8333, 0.3333, 0.5419], ["C", 0.0, 0.6667, 0.5419], ["C", 0.0, 0.1667, 0.5419], ["Si", 0.1667, 0.5, 0.4996], ["Si", 0.3333, 0.8333, 0.4996], ["Si", 0.1667, 1.0, 0.4996], ["Si", 0.3333, 0.3333, 0.4996], ["Si", 0.5, 0.6667, 0.4996], ["Si", 0.5, 0.1667, 0.4996], ["Si", 0.6667, 0.5, 0.4996], ["Si", 0.8333, 0.8333, 0.4996], ["Si", 0.6667, 1.0, 0.4996], ["Si", 0.8333, 0.3333, 0.4996], ["Si", 0.0, 0.6667, 0.4996], ["Si", 0.0, 0.1667, 0.4996], ["C", 0.1667, 0.6667, 0.4855], ["C", 0.3333, 0.0, 0.4855], ["C", 0.1667, 0.1667, 0.4855], ["C", 0.3333, 0.5, 0.4855], ["C", 0.5, 0.8333, 0.4855], ["C", 0.5, 0.3333, 0.4855], ["C", 0.6667, 0.6667, 0.4855], ["C", 0.8333, 0.0, 0.4855], ["C", 0.6667, 0.1667, 0.4855], ["C", 0.8333, 0.5, 0.4855], ["C", 0.0, 0.8333, 0.4855], ["C", 0.0, 0.3333, 0.4855], ["Si", 0.1667, 0.6667, 0.4433], ["Si", 0.3333, 0.0, 0.4433], ["Si", 0.1667, 0.1667, 0.4433], ["Si", 0.3333, 0.5, 0.4433], ["Si", 0.5, 0.8333, 0.4433], ["Si", 0.5, 0.3333, 0.4433], ["Si", 0.6667, 0.6667, 0.4433], ["Si", 0.8333, 0.0, 0.4433], ["Si", 0.6667, 0.1667, 0.4433], ["Si", 0.8333, 0.5, 0.4433], ["Si", 0.0, 0.8333, 0.4433], ["Si", 0.0, 0.3333, 0.4433], ["C", 1.0, 0.5, 0.4294], ["C", 0.1667, 0.8333, 0.4294], ["C", 0.0, 0.0, 0.4294], ["C", 0.1667, 0.3333, 0.4294], ["C", 0.3333, 0.6667, 0.4294], ["C", 0.3333, 0.1667, 0.4294], ["C", 0.5, 0.5, 0.4294], ["C", 0.6667, 0.8333, 0.4294], ["C", 0.5, 1.0, 0.4294], ["C", 0.6667, 0.3333, 0.4294], ["C", 0.8333, 0.6667, 0.4294], ["C", 0.8333, 0.1667, 0.4294], ["Si", 1.0, 0.5, 0.3871], ["Si", 0.1667, 0.8333, 0.3871], ["Si", 0.0, 0.0, 0.3871], ["Si", 0.1667, 0.3333, 0.3871], ["Si", 0.3333, 0.6667, 0.3871], ["Si", 0.3333, 0.1667, 0.3871], ["Si", 0.5, 0.5, 0.3871], ["Si", 0.6667, 0.8333, 0.3871], ["Si", 0.5, 1.0, 0.3871], ["Si", 0.6667, 0.3333, 0.3871], ["Si", 0.8333, 0.6667, 0.3871], ["Si", 0.8333, 0.1667, 0.3871], ["C", 0.1667, 0.6667, 0.373], ["C", 0.3333, 0.0, 0.373], ["C", 0.1667, 0.1667, 0.373], ["C", 0.3333, 0.5, 0.373], ["C", 0.5, 0.8333, 0.373], ["C", 0.5, 0.3333, 0.373], ["C", 0.6667, 0.6667, 0.373], ["C", 0.8333, 0.0, 0.373], ["C", 0.6667, 0.1667, 0.373], ["C", 0.8333, 0.5, 0.373], ["C", 0.0, 0.8333, 0.373], ["C", 0.0, 0.3333, 0.373], ["H", 0.1667, 0.6667, 0.3491], ["H", 0.3333, 0.0, 0.3491], ["H", 0.1667, 0.1667, 0.3491], ["H", 0.3333, 0.5, 0.3491], ["H", 0.5, 0.8333, 0.3491], ["H", 0.5, 0.3333, 0.3491], ["H", 0.6667, 0.6667, 0.3491], ["H", 0.8333, 0.0, 0.3491], ["H", 0.6667, 0.1667, 0.3491], ["H", 0.8333, 0.5, 0.3491], ["H", 0.0, 0.8333, 0.3491], ["H", 0.0, 0.3333, 0.3491], ["Si", 0.9966, 0.4965, 0.002], ["Si", 0.1627, 0.8334, 0.0024], ["Si", 0.9967, 0.0001, 0.0009], ["Si", 0.1583, 0.3311, 0.9991], ["Si", 0.3292, 0.6707, 0.9973], ["Si", 0.3299, 0.1647, 0.9997], ["Si", 0.4914, 0.4953, 0.9995], ["Si", 0.6659, 0.8348, 0.0002], ["Si", 0.4945, 0.9976, 0.9998], ["Si", 0.6584, 0.3244, 0.9987], ["Si", 0.834, 0.6619, 0.0], ["Si", 0.8275, 0.1593, 0.0014], ["C", 0.1639, 0.6657, 0.0144], ["C", 0.3304, 0.9993, 0.0149], ["C", 0.1643, 0.1668, 0.0135], ["C", 0.3271, 0.5008, 0.0125], ["C", 0.4977, 0.832, 0.013], ["C", 0.496, 0.3318, 0.0137], ["C", 0.6646, 0.6642, 0.012], ["C", 0.8305, 0.9963, 0.0154], ["C", 0.6621, 0.1619, 0.0141], ["C", 0.8274, 0.4942, 0.0138], ["C", 0.9952, 0.8317, 0.0144], ["C", 0.9939, 0.3289, 0.0146], ["Si", 0.167, 0.6665, 0.0564], ["Si", 0.3333, 0.0003, 0.0566], ["Si", 0.1667, 0.1671, 0.056], ["Si", 0.332, 0.5004, 0.0554], ["Si", 0.4994, 0.833, 0.0558], ["Si", 0.4993, 0.333, 0.0559], ["Si", 0.6664, 0.6661, 0.0557], ["Si", 0.8327, 0.9993, 0.0569], ["Si", 0.6656, 0.1659, 0.0562], ["Si", 0.8317, 0.4987, 0.0562], ["Si", 0.999, 0.833, 0.0566], ["Si", 0.9991, 0.3325, 0.0565], ["C", 0.1667, 0.5, 0.0702], ["C", 0.3333, 0.8333, 0.0702], ["C", 0.1667, 1.0, 0.0702], ["C", 0.3333, 0.3333, 0.0702], ["C", 0.5, 0.6667, 0.0702], ["C", 0.5, 0.1667, 0.0702], ["C", 0.6667, 0.5, 0.0702], ["C", 0.8333, 0.8333, 0.0702], ["C", 0.6667, 1.0, 0.0702], ["C", 0.8333, 0.3333, 0.0702], ["C", 0.0, 0.6667, 0.0702], ["C", 0.0, 0.1667, 0.0702], ["Si", 0.1667, 0.5, 0.1125], ["Si", 0.3333, 0.8333, 0.1125], ["Si", 0.1667, 1.0, 0.1125], ["Si", 0.3333, 0.3333, 0.1125], ["Si", 0.5, 0.6667, 0.1125], ["Si", 0.5, 0.1667, 0.1125], ["Si", 0.6667, 0.5, 0.1125], ["Si", 0.8333, 0.8333, 0.1125], ["Si", 0.6667, 1.0, 0.1125], ["Si", 0.8333, 0.3333, 0.1125], ["Si", 0.0, 0.6667, 0.1125], ["Si", 0.0, 0.1667, 0.1125], ["C", 0.1667, 0.6667, 0.1266], ["C", 0.3333, 0.0, 0.1266], ["C", 0.1667, 0.1667, 0.1266], ["C", 0.3333, 0.5, 0.1266], ["C", 0.5, 0.8333, 0.1266], ["C", 0.5, 0.3333, 0.1266], ["C", 0.6667, 0.6667, 0.1266], ["C", 0.8333, 0.0, 0.1266], ["C", 0.6667, 0.1667, 0.1266], ["C", 0.8333, 0.5, 0.1266], ["C", 0.0, 0.8333, 0.1266], ["C", 0.0, 0.3333, 0.1266], ["Si", 0.1667, 0.6667, 0.1687], ["Si", 0.3333, 0.0, 0.1687], ["Si", 0.1667, 0.1667, 0.1687], ["Si", 0.3333, 0.5, 0.1687], ["Si", 0.5, 0.8333, 0.1687], ["Si", 0.5, 0.3333, 0.1687], ["Si", 0.6667, 0.6667, 0.1687], ["Si", 0.8333, 0.0, 0.1687], ["Si", 0.6667, 0.1667, 0.1687], ["Si", 0.8333, 0.5, 0.1687], ["Si", 0.0, 0.8333, 0.1687], ["Si", 0.0, 0.3333, 0.1687], ["C", 1.0, 0.5, 0.1826], ["C", 0.1667, 0.8333, 0.1826], ["C", 0.0, 0.0, 0.1826], ["C", 0.1667, 0.3333, 0.1826], ["C", 0.3333, 0.6667, 0.1826], ["C", 0.3333, 0.1667, 0.1826], ["C", 0.5, 0.5, 0.1826], ["C", 0.6667, 0.8333, 0.1826], ["C", 0.5, 1.0, 0.1826], ["C", 0.6667, 0.3333, 0.1826], ["C", 0.8333, 0.6667, 0.1826], ["C", 0.8333, 0.1667, 0.1826], ["Si", 1.0, 0.5, 0.2249], ["Si", 0.1667, 0.8333, 0.2249], ["Si", 0.0, 0.0, 0.2249], ["Si", 0.1667, 0.3333, 0.2249], ["Si", 0.3333, 0.6667, 0.2249], ["Si", 0.3333, 0.1667, 0.2249], ["Si", 0.5, 0.5, 0.2249], ["Si", 0.6667, 0.8333, 0.2249], ["Si", 0.5, 1.0, 0.2249], ["Si", 0.6667, 0.3333, 0.2249], ["Si", 0.8333, 0.6667, 0.2249], ["Si", 0.8333, 0.1667, 0.2249], ["C", 0.1667, 0.6667, 0.239], ["C", 0.3333, 0.0, 0.239], ["C", 0.1667, 0.1667, 0.239], ["C", 0.3333, 0.5, 0.239], ["C", 0.5, 0.8333, 0.239], ["C", 0.5, 0.3333, 0.239], ["C", 0.6667, 0.6667, 0.239], ["C", 0.8333, 0.0, 0.239], ["C", 0.6667, 0.1667, 0.239], ["C", 0.8333, 0.5, 0.239], ["C", 0.0, 0.8333, 0.239], ["C", 0.0, 0.3333, 0.239], ["H", 0.1667, 0.6667, 0.2629], ["H", 0.3333, 0.0, 0.2629], ["H", 0.1667, 0.1667, 0.2629], ["H", 0.3333, 0.5, 0.2629], ["H", 0.5, 0.8333, 0.2629], ["H", 0.5, 0.3333, 0.2629], ["H", 0.6667, 0.6667, 0.2629], ["H", 0.8333, 0.0, 0.2629], ["H", 0.6667, 0.1667, 0.2629], ["H", 0.8333, 0.5, 0.2629], ["H", 0.0, 0.8333, 0.2629], ["H", 0.0, 0.3333, 0.2629], ["Sm", 0.9433, 0.3101, 0.932], ["Sm", 0.4727, 0.9839, 0.8111], ["O", 0.6643, 0.3428, 0.649], ["O", 0.04, 0.116, 0.7425], ["Sm", 0.7864, 0.6299, 0.8133], ["O", 0.4768, 0.4848, 0.6483], ["O", 0.1691, 0.7368, 0.8472], ["O", 0.169, 0.244, 0.7969], ["Al", 0.4797, 0.1541, 0.9419], ["Sm", 0.5089, 0.6693, 0.6836], ["Sm", 0.056, 0.5553, 0.8785], ["O", 0.4791, 0.8562, 0.698], ["Sm", 0.4082, 0.2816, 0.8012], ["Al", 0.2202, 0.6392, 0.8218], ["Al", 0.1374, 0.883, 0.842], ["O", 0.1305, 0.7185, 0.918], ["O", 0.7846, 0.7438, 0.7706], ["O", 0.8731, 0.4881, 0.913], ["Sm", 0.6837, 0.0649, 0.6851], ["O", 0.553, 0.6173, 0.7386], ["O", 0.0509, 0.3115, 0.7049], ["O", 0.6827, 0.8467, 0.9627], ["O", 0.4156, 0.7263, 0.8256], ["O", 0.157, 0.4696, 0.8394], ["Al", 0.0125, 0.1334, 0.7032], ["O", 0.6383, 0.2953, 0.963], ["O", 0.5365, 0.2586, 0.9079], ["O", 0.8411, 0.3578, 0.6997], ["O", 0.3413, 0.9917, 0.9184], ["O", 0.4732, 0.9936, 0.963], ["O", 0.8477, 0.6544, 0.9622], ["O", 0.5345, 0.5372, 0.807], ["Al", 0.8396, 0.993, 0.9419], ["O", 0.9987, 0.5011, 0.6505], ["O", 0.4213, 0.8414, 0.7711], ["O", 0.3185, 0.9879, 0.6934], ["O", 0.8578, 0.1989, 0.6504], ["O", 0.4832, 0.4977, 0.9629], ["O", 0.9949, 0.4965, 0.9653], ["Al", 0.8594, 0.8447, 0.6728], ["O", 0.1869, 0.1491, 0.695], ["Sm", 0.7559, 0.3315, 0.7479], ["Al", 0.2059, 0.1182, 0.7341], ["Al", 0.8306, 0.1401, 0.8095], ["O", 0.3449, 0.2777, 0.7503], ["O", 0.3112, 0.0295, 0.8326], ["O", 0.3062, 0.3224, 0.849], ["Sm", 0.1133, 0.3433, 0.7584], ["O", 0.5083, 0.0032, 0.6483], ["O", 0.3458, 0.6984, 0.6506], ["Sm", 0.1232, 0.9751, 0.9277], ["Sm", 0.6661, 0.6637, 0.9374], ["O", 0.9878, 0.8537, 0.82], ["O", 0.3012, 0.5538, 0.762], ["Al", 0.2983, 0.834, 0.942], ["O", 0.8542, 0.8525, 0.9169], ["O", 0.7497, 0.9595, 0.7965], ["O", 0.7161, 0.4133, 0.7931], ["Al", 0.249, 0.6849, 0.7603], ["Sm", 0.8855, 0.9405, 0.8703], ["Al", 0.3566, 0.8652, 0.6698], ["Sm", 0.4696, 0.5718, 0.8507], ["O", 0.3324, 0.1581, 0.9631], ["O", 0.9572, 0.1469, 0.8378], ["O", 0.5562, 0.3154, 0.8458], ["O", 0.1333, 0.4363, 0.9048], ["O", 0.3739, 0.434, 0.6985], ["O", 0.8477, 0.6916, 0.6476], ["Sm", 0.2988, 0.398, 0.9263], ["O", 0.844, 0.4782, 0.8494], ["O", 0.9023, 0.2693, 0.78], ["O", 0.1548, 0.832, 0.9657], ["O", 0.6927, 0.1584, 0.8274], ["O", 0.7306, 0.6956, 0.6965], ["O", 0.1685, 0.3349, 0.6488], ["Al", 0.4658, 0.4308, 0.7297], ["O", 0.8266, 0.1362, 0.9651], ["O", 0.0245, 0.8622, 0.694], ["O", 0.0154, 0.9893, 0.6485], ["Al", 0.1401, 0.295, 0.8332], ["O", 0.1398, 0.3298, 0.9628], ["Sm", 0.784, 0.5108, 0.6805], ["O", 0.8704, 0.0975, 0.909], ["Al", 0.7385, 0.6441, 0.7347], ["O", 0.1304, 0.6398, 0.7899], ["O", 0.9011, 0.6329, 0.7324], ["O", 0.2237, 0.1898, 0.9094], ["Al", 0.0687, 0.7896, 0.7254], ["O", 0.2038, 0.742, 0.7282], ["Al", 0.3129, 0.3235, 0.6667], ["Sm", 0.5446, 0.721, 0.7793], ["O", 0.3173, 0.1709, 0.6481], ["O", 0.9888, 0.0019, 0.9642], ["Al", 0.978, 0.6192, 0.9418], ["O", 0.6344, 0.437, 0.7261], ["O", 0.8458, 0.9924, 0.6938], ["O", 0.096, 0.9479, 0.8752], ["O", 0.1552, 0.9503, 0.7503], ["Al", 0.9719, 0.3573, 0.6746], ["Sm", 0.3517, 0.16, 0.8756], ["Al", 0.7128, 0.332, 0.8272], ["O", 0.3272, 0.6973, 0.9609], ["Al", 0.179, 0.9954, 0.671], ["O", 0.7186, 0.7001, 0.8554], ["Sm", 0.6813, 0.4514, 0.8855], ["Sm", 0.9563, 0.9636, 0.7818], ["O", 0.4738, 0.131, 0.7794], ["Sm", 0.4161, 0.9839, 0.736], ["O", 0.5212, 0.5358, 0.9], ["O", 0.1965, 0.855, 0.648], ["O", 0.6831, 0.8315, 0.6502], ["O", 0.6413, 0.1211, 0.7287]]}, "structure_after_r2scan": {"lattice_angstrom": [[9.228, 5.328, 0.0], [-9.228, 5.328, 0.0], [0.0, 0.0, 44.775]], "sites_fractional": [["Si", 0.0, 0.5026, 0.6123], ["Si", 0.1689, 0.8358, 0.6111], ["Si", 0.0005, 0.9988, 0.6111], ["Si", 0.1654, 0.3365, 0.6112], ["Si", 0.3333, 0.6725, 0.6136], ["Si", 0.3318, 0.1676, 0.6105], ["Si", 0.4947, 0.4977, 0.6121], ["Si", 0.6668, 0.8332, 0.6136], ["Si", 0.5005, 0.0028, 0.6118], ["Si", 0.6639, 0.3321, 0.6124], ["Si", 0.8325, 0.6704, 0.6117], ["Si", 0.8399, 0.1722, 0.6115], ["C", 0.1668, 0.6686, 0.5985], ["C", 0.3344, 0.0024, 0.5973], ["C", 0.1649, 0.1685, 0.5975], ["C", 0.3318, 0.5044, 0.5984], ["C", 0.5014, 0.8352, 0.5988], ["C", 0.4985, 0.3338, 0.5977], ["C", 0.6633, 0.666, 0.5986], ["C", 0.8334, 0.0004, 0.5989], ["C", 0.669, 0.1675, 0.5984], ["C", 0.8327, 0.502, 0.5988], ["C", 0.0015, 0.8337, 0.5973], ["C", 0.0018, 0.338, 0.5972], ["Si", 0.1666, 0.6667, 0.5561], ["Si", 0.3336, 0.0005, 0.5555], ["Si", 0.166, 0.1669, 0.5556], ["Si", 0.3331, 0.5014, 0.5561], ["Si", 0.5005, 0.8332, 0.5564], ["Si", 0.4998, 0.3335, 0.5558], ["Si", 0.6655, 0.6663, 0.5562], ["Si", 0.8329, 0.9997, 0.5562], ["Si", 0.667, 0.1665, 0.5561], ["Si", 0.8332, 0.5004, 0.5563], ["Si", 0.0004, 0.8331, 0.5556], ["Si", 0.0004, 0.3343, 0.5555], ["C", 0.1667, 0.5, 0.5419], ["C", 0.3333, 0.8333, 0.5419], ["C", 0.1667, 1.0, 0.5419], ["C", 0.3333, 0.3333, 0.5419], ["C", 0.5, 0.6667, 0.5419], ["C", 0.5, 0.1667, 0.5419], ["C", 0.6667, 0.5, 0.5419], ["C", 0.8333, 0.8333, 0.5419], ["C", 0.6667, 1.0, 0.5419], ["C", 0.8333, 0.3333, 0.5419], ["C", 0.0, 0.6667, 0.5419], ["C", 0.0, 0.1667, 0.5419], ["Si", 0.1667, 0.5, 0.4996], ["Si", 0.3333, 0.8333, 0.4996], ["Si", 0.1667, 1.0, 0.4996], ["Si", 0.3333, 0.3333, 0.4996], ["Si", 0.5, 0.6667, 0.4996], ["Si", 0.5, 0.1667, 0.4996], ["Si", 0.6667, 0.5, 0.4996], ["Si", 0.8333, 0.8333, 0.4996], ["Si", 0.6667, 1.0, 0.4996], ["Si", 0.8333, 0.3333, 0.4996], ["Si", 0.0, 0.6667, 0.4996], ["Si", 0.0, 0.1667, 0.4996], ["C", 0.1667, 0.6667, 0.4855], ["C", 0.3333, 0.0, 0.4855], ["C", 0.1667, 0.1667, 0.4855], ["C", 0.3333, 0.5, 0.4855], ["C", 0.5, 0.8333, 0.4855], ["C", 0.5, 0.3333, 0.4855], ["C", 0.6667, 0.6667, 0.4855], ["C", 0.8333, 0.0, 0.4855], ["C", 0.6667, 0.1667, 0.4855], ["C", 0.8333, 0.5, 0.4855], ["C", 0.0, 0.8333, 0.4855], ["C", 0.0, 0.3333, 0.4855], ["Si", 0.1667, 0.6667, 0.4433], ["Si", 0.3333, 0.0, 0.4433], ["Si", 0.1667, 0.1667, 0.4433], ["Si", 0.3333, 0.5, 0.4433], ["Si", 0.5, 0.8333, 0.4433], ["Si", 0.5, 0.3333, 0.4433], ["Si", 0.6667, 0.6667, 0.4433], ["Si", 0.8333, 0.0, 0.4433], ["Si", 0.6667, 0.1667, 0.4433], ["Si", 0.8333, 0.5, 0.4433], ["Si", 0.0, 0.8333, 0.4433], ["Si", 0.0, 0.3333, 0.4433], ["C", 1.0, 0.5, 0.4294], ["C", 0.1667, 0.8333, 0.4294], ["C", 0.0, 0.0, 0.4294], ["C", 0.1667, 0.3333, 0.4294], ["C", 0.3333, 0.6667, 0.4294], ["C", 0.3333, 0.1667, 0.4294], ["C", 0.5, 0.5, 0.4294], ["C", 0.6667, 0.8333, 0.4294], ["C", 0.5, 1.0, 0.4294], ["C", 0.6667, 0.3333, 0.4294], ["C", 0.8333, 0.6667, 0.4294], ["C", 0.8333, 0.1667, 0.4294], ["Si", 1.0, 0.5, 0.3871], ["Si", 0.1667, 0.8333, 0.3871], ["Si", 0.0, 0.0, 0.3871], ["Si", 0.1667, 0.3333, 0.3871], ["Si", 0.3333, 0.6667, 0.3871], ["Si", 0.3333, 0.1667, 0.3871], ["Si", 0.5, 0.5, 0.3871], ["Si", 0.6667, 0.8333, 0.3871], ["Si", 0.5, 1.0, 0.3871], ["Si", 0.6667, 0.3333, 0.3871], ["Si", 0.8333, 0.6667, 0.3871], ["Si", 0.8333, 0.1667, 0.3871], ["C", 0.1667, 0.6667, 0.373], ["C", 0.3333, 0.0, 0.373], ["C", 0.1667, 0.1667, 0.373], ["C", 0.3333, 0.5, 0.373], ["C", 0.5, 0.8333, 0.373], ["C", 0.5, 0.3333, 0.373], ["C", 0.6667, 0.6667, 0.373], ["C", 0.8333, 0.0, 0.373], ["C", 0.6667, 0.1667, 0.373], ["C", 0.8333, 0.5, 0.373], ["C", 0.0, 0.8333, 0.373], ["C", 0.0, 0.3333, 0.373], ["H", 0.1667, 0.6667, 0.3491], ["H", 0.3333, 0.0, 0.3491], ["H", 0.1667, 0.1667, 0.3491], ["H", 0.3333, 0.5, 0.3491], ["H", 0.5, 0.8333, 0.3491], ["H", 0.5, 0.3333, 0.3491], ["H", 0.6667, 0.6667, 0.3491], ["H", 0.8333, 0.0, 0.3491], ["H", 0.6667, 0.1667, 0.3491], ["H", 0.8333, 0.5, 0.3491], ["H", 0.0, 0.8333, 0.3491], ["H", 0.0, 0.3333, 0.3491], ["Si", 0.9999, 0.4976, 0.0021], ["Si", 0.1659, 0.8335, 0.0029], ["Si", 0.9988, 0.0013, 0.001], ["Si", 0.161, 0.3324, 0.9989], ["Si", 0.3328, 0.6717, 0.9977], ["Si", 0.3314, 0.1657, 0.9996], ["Si", 0.4934, 0.4948, 0.9999], ["Si", 0.6684, 0.8376, 0.0001], ["Si", 0.498, 0.9996, 0.0005], ["Si", 0.6618, 0.326, 0.9991], ["Si", 0.8397, 0.6636, 1.0], ["Si", 0.8305, 0.1611, 0.0011], ["C", 0.1666, 0.6663, 0.0148], ["C", 0.3325, 0.0005, 0.0149], ["C", 0.1663, 0.1677, 0.0135], ["C", 0.3297, 0.5015, 0.0126], ["C", 0.5004, 0.8334, 0.0134], ["C", 0.4981, 0.3317, 0.0139], ["C", 0.6679, 0.6657, 0.0115], ["C", 0.8327, 0.9979, 0.0154], ["C", 0.6653, 0.1636, 0.0143], ["C", 0.8302, 0.4951, 0.0139], ["C", 0.9988, 0.8335, 0.0145], ["C", 0.9966, 0.3301, 0.0145], ["Si", 0.1674, 0.6664, 0.0565], ["Si", 0.3335, 0.0006, 0.0566], ["Si", 0.167, 0.1672, 0.0559], ["Si", 0.332, 0.5004, 0.0554], ["Si", 0.5, 0.8333, 0.0559], ["Si", 0.4994, 0.3327, 0.056], ["Si", 0.6672, 0.6665, 0.0555], ["Si", 0.833, 0.9995, 0.0568], ["Si", 0.6663, 0.1661, 0.0562], ["Si", 0.832, 0.4986, 0.0562], ["Si", 0.9995, 0.8333, 0.0566], ["Si", 0.9994, 0.3325, 0.0564], ["C", 0.1667, 0.5, 0.0702], ["C", 0.3333, 0.8333, 0.0702], ["C", 0.1667, 1.0, 0.0702], ["C", 0.3333, 0.3333, 0.0702], ["C", 0.5, 0.6667, 0.0702], ["C", 0.5, 0.1667, 0.0702], ["C", 0.6667, 0.5, 0.0702], ["C", 0.8333, 0.8333, 0.0702], ["C", 0.6667, 1.0, 0.0702], ["C", 0.8333, 0.3333, 0.0702], ["C", 0.0, 0.6667, 0.0702], ["C", 0.0, 0.1667, 0.0702], ["Si", 0.1667, 0.5, 0.1125], ["Si", 0.3333, 0.8333, 0.1125], ["Si", 0.1667, 1.0, 0.1125], ["Si", 0.3333, 0.3333, 0.1125], ["Si", 0.5, 0.6667, 0.1125], ["Si", 0.5, 0.1667, 0.1125], ["Si", 0.6667, 0.5, 0.1125], ["Si", 0.8333, 0.8333, 0.1125], ["Si", 0.6667, 1.0, 0.1125], ["Si", 0.8333, 0.3333, 0.1125], ["Si", 0.0, 0.6667, 0.1125], ["Si", 0.0, 0.1667, 0.1125], ["C", 0.1667, 0.6667, 0.1266], ["C", 0.3333, 0.0, 0.1266], ["C", 0.1667, 0.1667, 0.1266], ["C", 0.3333, 0.5, 0.1266], ["C", 0.5, 0.8333, 0.1266], ["C", 0.5, 0.3333, 0.1266], ["C", 0.6667, 0.6667, 0.1266], ["C", 0.8333, 0.0, 0.1266], ["C", 0.6667, 0.1667, 0.1266], ["C", 0.8333, 0.5, 0.1266], ["C", 0.0, 0.8333, 0.1266], ["C", 0.0, 0.3333, 0.1266], ["Si", 0.1667, 0.6667, 0.1687], ["Si", 0.3333, 0.0, 0.1687], ["Si", 0.1667, 0.1667, 0.1687], ["Si", 0.3333, 0.5, 0.1687], ["Si", 0.5, 0.8333, 0.1687], ["Si", 0.5, 0.3333, 0.1687], ["Si", 0.6667, 0.6667, 0.1687], ["Si", 0.8333, 0.0, 0.1687], ["Si", 0.6667, 0.1667, 0.1687], ["Si", 0.8333, 0.5, 0.1687], ["Si", 0.0, 0.8333, 0.1687], ["Si", 0.0, 0.3333, 0.1687], ["C", 1.0, 0.5, 0.1826], ["C", 0.1667, 0.8333, 0.1826], ["C", 0.0, 0.0, 0.1826], ["C", 0.1667, 0.3333, 0.1826], ["C", 0.3333, 0.6667, 0.1826], ["C", 0.3333, 0.1667, 0.1826], ["C", 0.5, 0.5, 0.1826], ["C", 0.6667, 0.8333, 0.1826], ["C", 0.5, 1.0, 0.1826], ["C", 0.6667, 0.3333, 0.1826], ["C", 0.8333, 0.6667, 0.1826], ["C", 0.8333, 0.1667, 0.1826], ["Si", 1.0, 0.5, 0.2249], ["Si", 0.1667, 0.8333, 0.2249], ["Si", 0.0, 0.0, 0.2249], ["Si", 0.1667, 0.3333, 0.2249], ["Si", 0.3333, 0.6667, 0.2249], ["Si", 0.3333, 0.1667, 0.2249], ["Si", 0.5, 0.5, 0.2249], ["Si", 0.6667, 0.8333, 0.2249], ["Si", 0.5, 1.0, 0.2249], ["Si", 0.6667, 0.3333, 0.2249], ["Si", 0.8333, 0.6667, 0.2249], ["Si", 0.8333, 0.1667, 0.2249], ["C", 0.1667, 0.6667, 0.239], ["C", 0.3333, 0.0, 0.239], ["C", 0.1667, 0.1667, 0.239], ["C", 0.3333, 0.5, 0.239], ["C", 0.5, 0.8333, 0.239], ["C", 0.5, 0.3333, 0.239], ["C", 0.6667, 0.6667, 0.239], ["C", 0.8333, 0.0, 0.239], ["C", 0.6667, 0.1667, 0.239], ["C", 0.8333, 0.5, 0.239], ["C", 0.0, 0.8333, 0.239], ["C", 0.0, 0.3333, 0.239], ["H", 0.1667, 0.6667, 0.2629], ["H", 0.3333, 0.0, 0.2629], ["H", 0.1667, 0.1667, 0.2629], ["H", 0.3333, 0.5, 0.2629], ["H", 0.5, 0.8333, 0.2629], ["H", 0.5, 0.3333, 0.2629], ["H", 0.6667, 0.6667, 0.2629], ["H", 0.8333, 0.0, 0.2629], ["H", 0.6667, 0.1667, 0.2629], ["H", 0.8333, 0.5, 0.2629], ["H", 0.0, 0.8333, 0.2629], ["H", 0.0, 0.3333, 0.2629], ["Sm", 0.9497, 0.3159, 0.93], ["Sm", 0.5084, 0.9862, 0.8119], ["O", 0.6565, 0.3245, 0.6481], ["O", 0.0673, 0.1269, 0.7406], ["Sm", 0.8021, 0.6433, 0.8124], ["O", 0.4642, 0.4773, 0.6485], ["O", 0.1792, 0.7374, 0.8358], ["O", 0.222, 0.2858, 0.7925], ["Al", 0.4858, 0.1627, 0.9424], ["Sm", 0.4779, 0.6527, 0.6861], ["Sm", 0.0829, 0.5778, 0.8766], ["O", 0.4649, 0.8613, 0.6989], ["Sm", 0.4471, 0.2958, 0.7988], ["Al", 0.2323, 0.6311, 0.8148], ["Al", 0.1571, 0.8905, 0.8368], ["O", 0.1509, 0.7302, 0.9181], ["O", 0.7916, 0.7684, 0.7672], ["O", 0.8936, 0.5037, 0.9125], ["Sm", 0.6871, 0.0706, 0.6827], ["O", 0.5648, 0.5337, 0.7484], ["O", 0.0698, 0.319, 0.7033], ["O", 0.685, 0.8535, 0.9626], ["O", 0.4253, 0.7255, 0.8207], ["O", 0.1829, 0.4766, 0.8374], ["Al", 0.0108, 0.1351, 0.704], ["O", 0.6446, 0.2991, 0.9633], ["O", 0.5305, 0.2812, 0.9104], ["O", 0.8503, 0.3339, 0.6959], ["O", 0.3619, 0.0, 0.9183], ["O", 0.4791, 0.9987, 0.9638], ["O", 0.8628, 0.6599, 0.9625], ["O", 0.5544, 0.5512, 0.8084], ["Al", 0.844, 0.9973, 0.942], ["O", 0.9998, 0.4963, 0.6492], ["O", 0.4056, 0.8459, 0.7697], ["O", 0.2936, 0.9913, 0.6967], ["O", 0.8671, 0.193, 0.6479], ["O", 0.4842, 0.491, 0.9636], ["O", 0.0042, 0.5006, 0.9656], ["Al", 0.8418, 0.8366, 0.6731], ["O", 0.1706, 0.1392, 0.691], ["Sm", 0.7801, 0.3256, 0.7478], ["Al", 0.2023, 0.0802, 0.7272], ["Al", 0.8497, 0.1481, 0.8098], ["O", 0.3617, 0.213, 0.745], ["O", 0.3305, 0.0388, 0.8282], ["O", 0.3239, 0.3242, 0.8478], ["Sm", 0.1535, 0.372, 0.7534], ["O", 0.491, 0.9977, 0.6484], ["O", 0.3363, 0.695, 0.6506], ["Sm", 0.1233, 0.9641, 0.9275], ["Sm", 0.6717, 0.6651, 0.9387], ["O", 0.0047, 0.8687, 0.8177], ["O", 0.3562, 0.5971, 0.7421], ["Al", 0.3156, 0.8424, 0.9431], ["O", 0.8668, 0.8577, 0.9167], ["O", 0.7373, 0.9621, 0.8], ["O", 0.7434, 0.4248, 0.7935], ["Al", 0.2676, 0.6935, 0.7504], ["Sm", 0.905, 0.9452, 0.8691], ["Al", 0.3429, 0.8621, 0.671], ["Sm", 0.4685, 0.5752, 0.8512], ["O", 0.3334, 0.1608, 0.9627], ["O", 0.9919, 0.1476, 0.8317], ["O", 0.5804, 0.3219, 0.846], ["O", 0.1495, 0.4421, 0.9025], ["O", 0.3768, 0.4071, 0.7004], ["O", 0.8315, 0.6851, 0.648], ["Sm", 0.3075, 0.3853, 0.9257], ["O", 0.8684, 0.4972, 0.8491], ["O", 0.9291, 0.2556, 0.7782], ["O", 0.1619, 0.8283, 0.966], ["O", 0.7337, 0.1811, 0.8311], ["O", 0.7096, 0.6943, 0.6998], ["O", 0.1636, 0.3375, 0.6487], ["Al", 0.4798, 0.3769, 0.726], ["O", 0.8313, 0.1399, 0.9649], ["O", 0.0055, 0.8459, 0.6933], ["O", 0.0033, 0.9787, 0.6475], ["Al", 0.1689, 0.3051, 0.829], ["O", 0.1441, 0.3302, 0.9626], ["Sm", 0.7893, 0.4938, 0.6795], ["O", 0.8652, 0.0929, 0.9082], ["Al", 0.7435, 0.6495, 0.7358], ["O", 0.1571, 0.5775, 0.7794], ["O", 0.8845, 0.6104, 0.7323], ["O", 0.2033, 0.172, 0.905], ["Al", 0.0527, 0.7719, 0.724], ["O", 0.1788, 0.7157, 0.7209], ["Al", 0.3042, 0.3113, 0.6667], ["Sm", 0.5503, 0.7175, 0.7759], ["O", 0.3109, 0.1636, 0.6472], ["O", 0.9903, 0.003, 0.9644], ["Al", 0.9977, 0.6292, 0.9426], ["O", 0.6245, 0.3571, 0.7164], ["O", 0.8471, 0.9921, 0.6942], ["O", 0.1135, 0.9293, 0.8727], ["O", 0.1263, 0.921, 0.7498], ["Al", 0.9917, 0.3514, 0.6707], ["Sm", 0.3616, 0.1551, 0.8747], ["Al", 0.7405, 0.346, 0.828], ["O", 0.3364, 0.7013, 0.9615], ["Al", 0.1593, 0.9853, 0.6693], ["O", 0.736, 0.6994, 0.857], ["Sm", 0.6977, 0.4735, 0.8851], ["Sm", 0.9703, 0.9899, 0.7808], ["O", 0.5407, 0.1557, 0.7806], ["Sm", 0.4433, 0.0227, 0.7368], ["O", 0.5249, 0.5508, 0.9002], ["O", 0.1891, 0.8523, 0.6482], ["O", 0.6755, 0.8303, 0.6508], ["O", 0.6715, 0.1033, 0.7311]]}, "definitions": "The barrier for holes is the channel's valence edge less the insulator's, and that for electrons is the insulator's conduction edge less the channel's. By our own rule, the glass's valence edge passes over one filled level for every 20 anions, which in oxides usually puts it 0.2 to 0.7 eV under the highest, and with nitrogen can put it further. Its conduction edge passes over up to as many empty levels that are spread over fewer than ten atoms.", "run_times": ["r²SCAN and HSE06 on the channel's crystal in our DFT code (8 atoms): 8 s on 16 vCPUs (Intel Xeon).", "melt, quench and vibrations of the glass with PET-MAD, 6 runs (105 atoms): 2,243 to 2,611 s each on 4 vCPUs (AMD EPYC).", "r²SCAN relaxation of the glass in our DFT code, 6 runs (105 atoms): 200 to 678 s each on 16 vCPUs (AMD EPYC, Intel Xeon).", "levels of the glass in our DFT code, once with HSE06 and twice with dielectric-dependent PBE0, 6 runs (105 atoms): 163 to 250 s each on 16 vCPUs (AMD EPYC).", "melt and quench of the insulator on the channel with PET-MAD, 10 runs (280 atoms): 1,163 to 2,334 s each on 16 vCPUs (AMD EPYC).", "r²SCAN relaxation of the stack in our DFT code, 10 runs (376 atoms): 213 to 348 s each on 16 vCPUs (AMD EPYC)."]}